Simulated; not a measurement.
{"material": "GaN with Ca on 8.33% of the cation sites and Sn on 8.33% of the cation sites, stress-free", "series": ["GaN with 4 Ca on cation sites and 4 X on cation sites, in a cell of 48 formula units, stress-free: the element X changes", "GaN with 4 X on cation sites and 4 Sn on cation sites, in a cell of 48 formula units, stress-free: the element X changes", "GaN with n Ca on cation sites and n Sn on cation sites, in a cell of 48 formula units, stress-free: the number n changes"], "method": "Plane-wave PAW DFT in our DFT code, with static nuclei, in a neutral periodic cell of 48 formula units, Ga40Ca4Sn4N48. Structures were searched with the learned potential PET-MAD, which also proposed the steps, and relaxed on r²SCAN+rVV10's forces at the k-point (¼, ¼, ¼). Values in r²SCAN, PBEsol and LDA are each relaxed again in that functional, on its own lattice, and HSE06's are single points on the r²SCAN+rVV10 structures. Energies, gaps and charges are taken on four k-points that include Γ, after a search for lower electronic states, which also tries spin in the main method, and in the others if the gap is narrow. A gap is between the last filled and the first empty level there, a defect's included. The smooth cutoff is centred at 570 eV, or 510 eV in HSE06. The cell's size and c/a are free, and it keeps its hexagonal shape. The cations are in one fixed quasi-random arrangement. Coordinations are Hoppe's effective ones, with their weighted bond lengths. The dopants' and vacancies' sites aren't searched again in the reversed state, so it can differ in energy. Uniform reversal is a climbing elastic band on which the columns of atoms along c are held in step. The atoms are otherwise free. A barrier is its top over the starting state. That top wasn't tested for a second unstable direction, so a lower way may lie beside it. The polarisation is half the charge that a reversal moves along c, by Berry phases. Those phases, and the images' and the reversed state's energies, are at (¼, ¼, ¼). The steepest slope is the field along c at which the band's own path would run downhill throughout. Nothing is relaxed in a field, so it only estimates the intrinsic coercive field. Real films switch by nuclei and moving walls, at lower fields. The free path holds no atoms, and its barrier depends on the cell's size. It was searched with PET-MAD, on which its way between the saddles rests. The other methods have only the saddle that is highest in the main one.", "known_errors": ["The checks against measurements give mean differences, for r²SCAN+rVV10 unless another method is named. Our marks were set beforehand. A value's is in brackets, and changes between compositions or stresses have to be within 50% of their size, with 80% going the right way.", "The polarisation, against the remanent one of AlScN, AlBN, AlYN, AlGdN, GaScN and ZnMgO films: 7% off on 15 values (mark 10%); the changes are 37% off; 6 of 6 go the right way. This met our marks.", "The steepest slope of a uniform reversal's energy against its polarisation, in stress-free cells, against alloy films' coercive fields: 4.0 times as large on 9 values (mark 50%). This missed our marks. In clamped AlScN it's 6 times. Films switch by nuclei and moving walls.", "That slope's relative changes, against those of coercive fields: the changes are 39% off; 12 of 14 go the right way. This met our marks.", "Barriers have no measured values. Other dopants weren't checked, nor the effects of vacancies.", "VASP's r²SCAN+rVV10 differs by 1% on 6 barriers (of 228 meV per formula unit on average).", "In undoped crystals, on 24 barriers (of 409 meV per formula unit on average), the differences from the RPA are 3% for r²SCAN+rVV10, 4% for r²SCAN, 8% for PBEsol, 4% for LDA and 2% for HSE06.", "The free path is searched twice, the second time harder, and the lower sound one is kept. ", "Our DFT code warns that the Berry phases' mesh is coarse, but 2×2×4 k-points changed 7 polarisations by 0.2% at most.", "Another quasi-random arrangement of the dopants changed 12 uniform barriers by 4% on average, and 19 meV per formula unit at most."], "starting_state": {"r²SCAN+rVV10": {"a_A": 3.252, "c_A": 5.258, "c_over_a": 1.617, "mean_u": 0.3793, "least_and_most_buckling_of_a_column_A": [0.37, 0.72], "volume_per_cation_site_A3": 24.08, "by_element": {"Ga": {"coordination": 3.9, "bond_A": 1.952, "bader_charge_e": 1.65}, "Ca": {"coordination": 4.0, "bond_A": 2.256, "bader_charge_e": 1.45}, "Sn": {"coordination": 4.0, "bond_A": 2.066, "bader_charge_e": 2.04}, "N": {"coordination": 3.8, "bond_A": 1.968, "bader_charge_e": -1.67}}}, "gap_eV": {"r²SCAN+rVV10": 1.53, "HSE06": 2.42}}, "uniform_reversal": {"by the layered hexagonal structure": {"motion": "Each buckled layer flattens, and buckles the other way.", "barrier_meV_per_formula_unit": {"r²SCAN+rVV10": 388.8, "r²SCAN": 397.0, "PBEsol": 367.6, "LDA": 378.8, "HSE06": 396.4}, "polarisation_uC_per_cm2": {"r²SCAN+rVV10": 126.3, "r²SCAN": 125.7, "PBEsol": 126.0, "LDA": 128.6}, "steepest_slope_as_a_field_there_and_back_MV_per_cm": {"r²SCAN+rVV10": [35.9, 33.9], "r²SCAN": [36.1, 33.9], "PBEsol": [34.2, 32.3], "LDA": [35.4, 33.3]}, "reversed_state's_energy_meV_per_formula_unit": {"r²SCAN+rVV10": 6.4, "r²SCAN": 6.2, "PBEsol": 5.9, "LDA": 6.0}, "r²SCAN+rVV10": {"anions'_mean_travel_against_the_cations_A": 1.271, "effective_charge_of_an_anion_over_that_travel_e": -2.99, "images": {"charge_switched_uC_per_cm2": [0.0, 5.5, 15.0, 30.6, 55.2, 87.7, 125.8, 162.6, 194.9, 219.8, 236.0, 246.3, 252.6], "energy_meV_per_formula_unit": [0.0, 17.7, 68.8, 147.9, 249.5, 346.6, 389.4, 349.4, 254.7, 153.7, 74.8, 23.7, 6.4], "largest_force_left_eV_per_A": 0.03}}, "top": {"r²SCAN+rVV10": {"a_A": 3.396, "c_A": 4.682, "c_over_a": 1.379, "mean_u": 0.5001, "least_and_most_buckling_of_a_column_A": [-0.02, 0.0], "volume_per_cation_site_A3": 23.39, "by_element": {"Ga": {"coordination": 3.6, "bond_A": 1.963, "bader_charge_e": 1.68}, "Ca": {"coordination": 4.7, "bond_A": 2.263, "bader_charge_e": 1.43}, "Sn": {"coordination": 4.6, "bond_A": 2.1, "bader_charge_e": 2.14}, "N": {"coordination": 3.6, "bond_A": 1.986, "bader_charge_e": -1.7}}}, "gap_eV": {"r²SCAN+rVV10": 1.27, "HSE06": 2.06}}}}, "lowest_free_path_found": {"search": "PET-MAD relaxed 10 paths, towards 1 reversed state. The one that was kept, by its r²SCAN+rVV10 top, began as the route by the layered hexagonal structure, taken by single columns. It has 20 high summits in PET-MAD, of which r²SCAN+rVV10 refined 1.", "barrier_meV_per_formula_unit": {"r²SCAN+rVV10": 97.6, "r²SCAN": 92.8, "PBEsol": 91.7, "LDA": 97.8, "HSE06": 89.7}, "r²SCAN+rVV10": {"barrier_eV_per_cell": 4.68, "barrier_over_the_lowest_uniform_one": 0.25, "columns_at_the_top": {"under a fifth of the way": 7, "on their way": 1, "over four fifths of the way": 16}}, "top": {"r²SCAN+rVV10": {"a_A": 3.27, "c_A": 5.303, "c_over_a": 1.622, "mean_u": 0.5412, "least_and_most_buckling_of_a_column_A": [-0.74, 0.74], "volume_per_cation_site_A3": 24.56, "by_element": {"Ga": {"coordination": 3.9, "bond_A": 1.948, "bader_charge_e": 1.65}, "Ca": {"coordination": 3.9, "bond_A": 2.267, "bader_charge_e": 1.46}, "Sn": {"coordination": 4.1, "bond_A": 2.063, "bader_charge_e": 2.05}, "N": {"coordination": 3.7, "bond_A": 1.964, "bader_charge_e": -1.67}}}, "gap_eV": {"r²SCAN+rVV10": 1.51, "HSE06": 2.36}}}, "changes": {"from": "GaN, stress-free", "the barrier to uniform reversal by the layered hexagonal structure, in meV per formula unit": {"r²SCAN+rVV10": -101.4, "r²SCAN": -98.4, "PBEsol": -100.5, "LDA": -108.2, "HSE06": -93.3, "methods_agree_on_the_sign": "yes"}, "the barrier on the lowest free path found, in meV per formula unit": {"r²SCAN+rVV10": -28.6, "r²SCAN": -27.2, "PBEsol": -26.8, "LDA": -28.8, "HSE06": -26.7, "methods_agree_on_the_sign": "yes"}, "the polarisation that reverses by the layered hexagonal structure, in μC/cm²": {"r²SCAN+rVV10": -7.9, "r²SCAN": -7.8, "PBEsol": -7.7, "LDA": -8.0, "methods_agree_on_the_sign": "yes"}}, "r²SCAN+rVV10_structure_at_the_top_by_the_layered_hexagonal_structure": {"cell_A": [[10.189, 0.0, 0.0], [0.0, 11.765, 0.0], [0.0, 0.0, 9.364]], "fractional_positions": {"Ga": "0.0043 0.9997 0.9727; 0.1661 0.2447 0.9722; 0.9998 0.1646 0.2179; 0.1644 0.4117 0.2124; 0.9929 0.9999 0.4667; 0.1596 0.2496 0.4670; 0.9965 0.1662 0.7218; 0.1555 0.4047 0.7248; 0.0050 0.5010 0.9645; 0.1609 0.7568 0.9555; 0.0032 0.6684 0.2190; 0.1639 0.9199 0.2265; 0.9968 0.5008 0.4753; 0.1558 0.7519 0.4842; 0.9970 0.6659 0.7212; 0.1579 0.9241 0.7125; 0.3276 0.9979 0.9696; 0.4952 0.2504 0.9641; 0.3327 0.1681 0.2230; 0.4987 0.4100 0.2146; 0.5035 0.2487 0.4757; 0.3285 0.1612 0.7163; 0.3292 0.4961 0.9576; 0.4999 0.7500 0.9504; 0.4990 0.9223 0.2201; 0.5109 0.7515 0.4906; 0.5051 0.9223 0.7194; 0.8346 0.2527 0.9643; 0.6636 0.1659 0.2143; 0.6732 0.9986 0.4701; 0.8311 0.2454 0.4751; 0.6677 0.1626 0.7259; 0.8397 0.4170 0.7216; 0.6678 0.5018 0.9567; 0.8438 0.7485 0.9661; 0.8362 0.9200 0.2122; 0.6719 0.5011 0.4840; 0.8394 0.7549 0.4742; 0.6833 0.6740 0.7220; 0.8374 0.9191 0.7278", "Ca": "0.3339 0.0016 0.4697; 0.5071 0.4101 0.7246; 0.3304 0.6722 0.7202; 0.6659 0.0007 0.9703", "Sn": "0.3298 0.6686 0.2160; 0.3291 0.4926 0.4811; 0.8353 0.4142 0.2186; 0.6694 0.6702 0.2192", "N": "0.9995 0.0035 0.2183; 0.1624 0.2479 0.2112; 0.9981 0.1656 0.4719; 0.1502 0.4119 0.4598; 0.9960 0.0052 0.7210; 0.1614 0.2440 0.7276; 0.9958 0.1669 0.9677; 0.1666 0.4141 0.9769; 0.0071 0.5054 0.2167; 0.1583 0.7547 0.2153; 0.9979 0.6620 0.4742; 0.1448 0.9089 0.4624; 0.0004 0.4977 0.7231; 0.1443 0.7634 0.7240; 0.0030 0.6628 0.9657; 0.1643 0.9182 0.9772; 0.3324 0.0015 0.2118; 0.4993 0.2480 0.2192; 0.3299 0.1915 0.4654; 0.5134 0.4161 0.4612; 0.3271 0.9969 0.7270; 0.4981 0.2256 0.7204; 0.3320 0.1659 0.9741; 0.4962 0.4207 0.9780; 0.3316 0.4916 0.2326; 0.4997 0.7587 0.2194; 0.3330 0.6740 0.4612; 0.5202 0.9082 0.4768; 0.3094 0.4860 0.7073; 0.5260 0.7554 0.7214; 0.3305 0.6619 0.9801; 0.4800 0.9066 0.9622; 0.6673 0.0002 0.2275; 0.8341 0.2419 0.2261; 0.6669 0.1657 0.4666; 0.8334 0.4160 0.4612; 0.6754 0.0009 0.7128; 0.8317 0.2541 0.7139; 0.6673 0.1899 0.9728; 0.8381 0.4192 0.9792; 0.6598 0.4968 0.2121; 0.8445 0.7537 0.2257; 0.6735 0.6640 0.4597; 0.8347 0.9164 0.4649; 0.6922 0.5138 0.7283; 0.8402 0.7550 0.7147; 0.6716 0.6692 0.9810; 0.8536 0.9059 0.9748"}}, "run_times": ["one route's r²SCAN+rVV10 relaxations and elastic bands in our DFT code, with starts and steps from PET-MAD (96 atoms): 622 s on 8 vCPUs (AMD EPYC 9755).", "a search for paths with PET-MAD, and its r²SCAN+rVV10 saddles in our DFT code, 2 runs (96 atoms): 2,932 to 5,442 s each on 16 vCPUs (AMD EPYC 9755, Intel Xeon Platinum 8488C).", "r²SCAN+rVV10 single points in our DFT code, with a search for lower electronic states and Bader charges (96 atoms): 706 s on 8 vCPUs (AMD EPYC 9755).", "the phases, bands and saddle relaxed again in r²SCAN, in our DFT code, with steps from PET-MAD (96 atoms): 717 s on 8 vCPUs (AMD EPYC 9755).", "r²SCAN single points in our DFT code, with a search for lower electronic states (96 atoms): 139 s on 8 vCPUs (AMD EPYC 9755).", "the phases, bands and saddle relaxed again in PBEsol, in our DFT code, with steps from PET-MAD (96 atoms): 722 s on 8 vCPUs (AMD EPYC 9755).", "PBEsol single points in our DFT code, with a search for lower electronic states (96 atoms): 128 s on 8 vCPUs (AMD EPYC 9755).", "the phases, bands and saddle relaxed again in LDA, in our DFT code, with steps from PET-MAD (96 atoms): 561 s on 8 vCPUs (AMD EPYC 9755).", "LDA single points in our DFT code, with a search for lower electronic states (96 atoms): 107 s on 8 vCPUs (AMD EPYC 9755).", "HSE06 single points in our DFT code, with a search for lower electronic states (96 atoms): 97 s on one H100.", "r²SCAN+rVV10 single points in our DFT code, with a search for lower electronic states and Berry phases (96 atoms): 290 s on 8 vCPUs (AMD EPYC 9755).", "r²SCAN single points in our DFT code, with a search for lower electronic states and Berry phases (96 atoms): 280 s on 8 vCPUs (AMD EPYC 9755).", "PBEsol single points in our DFT code, with a search for lower electronic states and Berry phases (96 atoms): 211 s on 8 vCPUs (AMD EPYC 9755).", "LDA single points in our DFT code, with a search for lower electronic states and Berry phases (96 atoms): 182 s on 8 vCPUs (AMD EPYC 9755)."]}